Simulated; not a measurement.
{"formula": "Au4ZnIn", "space_group": "Imma", "property": "Mössbauer parameters", "of": {"nucleus": "197Au"}, "method": {"name": "r²SCAN", "program": "dft", "known_error": "Those of linear gold(I) were 11 to 38% too small, and those of square-planar gold(III) up to 1.9 mm/s off, most of all where the measured one is near zero."}, "notes": ["Spin–orbit coupling is left out, which can move the gradients at and beside Au and In. In our tests it moved some heavy elements' by next to nothing, and Bi's in Bi₂Se₃ by over half."], "caution": "Some of these results are doubtful; see the notes after them.", "structure": {"cell": {"a": 4.638, "b": 17.213, "c": 5.437}, "sites": [["Au", "8h", 0, 0.0778, 0.4205], ["Au", "8h", 0, 0.1603, 0.9159], ["Zn", "4a", 0, 0, 0], ["In", "4e", 0, 0.25, 0.4429]], "relaxed_in": "r²SCAN", "starting_structure": "a calculated one from the Alexandria database"}, "values": {"sites": {"Au1": {"isomer_shift_mm_per_s": null, "quadrupole_splitting_mm_per_s": 0.63, "Vzz_1e21_V_per_m2": 5.76, "asymmetry": 0.45, "Vzz_axis": "at 48° to its shortest bond (to Zn)"}, "Au2": {"isomer_shift_mm_per_s": null, "quadrupole_splitting_mm_per_s": -0.74, "Vzz_1e21_V_per_m2": -6.75, "asymmetry": 0.4, "Vzz_axis": "along a"}}}, "ground_state": {"method": "r²SCAN", "program": "dft", "energy_above_hull_meV_per_atom": 45, "magnetic_order": "none"}, "notes_on_the_results": {"notes": ["The parameters are for atoms at rest. Velocities are for the γ ray of 77.3 keV. The splitting has the sign of eQVzz, for the ground level's tabulated quadrupole moment Q of +547 mb (Stone, IAEA, INDC(NDS)-0833, 2021). A site's number counts its element's sites in the structure's order.", "At Au1 the isomer shift comes out as +1.06 mm/s.", "At Au1, a coarser mesh of k-points changes the quadrupole splitting by 0.07 mm/s.", "At Au2 the isomer shift comes out as +0.97 mm/s.", "At Au2, a coarser mesh of k-points changes the quadrupole splitting by 0.10 mm/s.", "By Löwdin's projections in the DFT code, Au1's d orbitals hold 9.77 electrons, and dxy + dx²−y² − (dxz + dyz)/2 − dz² is −0.03, with z along the axis of Vzz; Au2's d orbitals hold 9.73 electrons, and dxy + dx²−y² − (dxz + dyz)/2 − dz² is +0.03, with z along the axis of Vzz. These counts move charge from anions to cations, so they compare only between sites with like neighbours, and to about 0.03 electron. A positive imbalance makes Vzz more positive, but uneven p orbitals, which aren't counted, often outweigh it.", "The isomer shift is against a source in Pt, from the density at the nucleus by a straight line that is fitted to the measured shifts of 12 sites. It misses those by nearly a fifth of their range, so the shift isn't given as a value."]}, "run_times": {"this_property": ["r²SCAN single point with electric field gradients (12 atoms, 972 k-points): 2.2 min on 4 vCPUs (Intel Xeon).", "r²SCAN single point with electric field gradients on a coarser k-mesh as a check (12 atoms, 405 k-points): 34 s on 4 vCPUs (Intel Xeon).", "r²SCAN single point (12 atoms, 405 k-points): 1.8 min on 4 vCPUs (Intel Xeon).", "Together these used 18 vCPU-minutes."]}}